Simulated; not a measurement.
{"formula": "TiNiSn", "space_group": "F-43m", "property": "sound speeds, the Debye temperature, and rough estimates of the thermal conductivity", "method": {"name": "Christoffel's equation for sound, starting from the crystal as relaxed in BEEF-vdW", "program": "VASP 6.6.1", "run_in": "BEEF-vdW", "by_quantity": ["Debye temperature, longitudinal speed of sound, transverse speed of sound: BEEF-vdW, from the elastic constants"], "in_general": "The elastic constants, from strained cells in the ground state's own method, give the speeds and the Debye temperature. Cahill's model gives the conductivity of a glass, and Slack's formula a rough one for the crystal, with no scattering calculated and the anharmonicity guessed from Poisson's ratio. In our test on 51 measured crystals, with r²SCAN's elastic constants, Slack's was typically off by a factor of 2.6, either way. The ground state's own program gives the stresses. Our own scripts fit the elastic constants to them, and apply the published formulas."}, "values": {"longitudinal_sound_speed_of_a_polycrystal_in_km/s": 5.41, "shear_sound_speed_of_a_polycrystal_in_km/s": 3.04, "Debye_mean_of_the_sound_speeds_in_km/s": 3.39, "highest_sound_speed_in_any_direction_in_km/s": 5.46, "lowest_sound_speed_in_any_direction_in_km/s": 3.0, "acoustic_impedance_of_a_polycrystal_in_MRayl": 38.0, "Debye_temperature_from_the_elastic_constants_in_K": 386, "least_lattice_thermal_conductivity_at_300_K_by_Cahill's_model_in_W/(m_K)": 0.84, "lattice_thermal_conductivity_at_300_K_by_Slack's_formula_in_W/(m_K)": 22.6}, "structure": {"cell": {"a": 5.974}, "sites": [["Ti", "4a", 0, 0, 0], ["Ni", "4c", 0.25, 0.25, 0.25], ["Sn", "4b", 0.5, 0.5, 0.5]], "relaxed_in": "BEEF-vdW", "starting_structure": "a calculated one from the Materials Project"}, "notes_on_the_results": {"notes": ["Sound, from the elastic constants by VASP's BEEF-vdW: in a polycrystal 5.41 km/s lengthwise and 3.04 in shear, from a bulk modulus of 119 GPa, a shear modulus of 65.0 GPa and a density of 7.02 g/cm³. Its acoustic impedance is 38.0 MRayl.", "The three waves' speeds in km/s are 5.46, 3.00 and 3.00 along a. Over all directions they range from 3.00 to 5.46.", "Debye temperature: 386 K, from a mean speed of 3.39 km/s, which is over the single crystal's directions and weights the slowest waves most.", "Cahill's model gives 0.84 W/(m K) at 300 K for the conductivity that its lattice would have as a glass, which is roughly the least that it could have.", "Slack's formula gives 23 W/(m K) at 300 K, for 3 atoms in the primitive cell and a Grüneisen parameter of 1.59, which is only guessed from Poisson's ratio, 0.27. No scattering of phonons was calculated."]}, "run_times": {"this_calculation": ["The learned potential PET-OMat, finite-difference Hessian to precondition DFT's relaxation, 2 runs (3 atoms): 9 to 11 s each on 4 vCPUs (AMD EPYC).", "VASP, BEEF-vdW relaxation in a fixed cell for the elastic constants, 2 runs (3 atoms, 18×18×18 k-mesh, 2 steps): 7.6 to 7.9 min each on 16 vCPUs (AMD EPYC).", "Together these used 4.2 vCPU-hours."]}}